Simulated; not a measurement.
{"formula": "Rh", "space_group": "Fm-3m", "property": "sound speeds, the Debye temperature, and rough estimates of the thermal conductivity", "method": {"name": "Christoffel's equation for sound, starting from the crystal as relaxed in optB88-vdW", "program": "VASP 6.6.1", "run_in": "optB88-vdW", "by_quantity": ["Debye temperature, longitudinal speed of sound, transverse speed of sound: optB88-vdW, from the elastic constants"], "in_general": "The elastic constants, from strained cells in the ground state's own method, give the speeds and the Debye temperature. Cahill's model gives the conductivity of a glass, and Slack's formula a rough one for the crystal, with no scattering calculated and the anharmonicity guessed from Poisson's ratio. In our test on 51 measured crystals, with r²SCAN's elastic constants, Slack's was typically off by a factor of 2.6, either way. The ground state's own program gives the stresses. Our own scripts fit the elastic constants to them, and apply the published formulas."}, "values": {"longitudinal_sound_speed_of_a_polycrystal_in_km/s": 6.13, "shear_sound_speed_of_a_polycrystal_in_km/s": 3.49, "Debye_mean_of_the_sound_speeds_in_km/s": 3.86, "highest_sound_speed_in_any_direction_in_km/s": 6.4, "lowest_sound_speed_in_any_direction_in_km/s": 3.04, "acoustic_impedance_of_a_polycrystal_in_MRayl": 74.4, "Debye_temperature_from_the_elastic_constants_in_K": 476, "least_lattice_thermal_conductivity_at_300_K_by_Cahill's_model_in_W/(m_K)": 1.07, "lattice_thermal_conductivity_at_300_K_by_Slack's_formula_in_W/(m_K)": null}, "structure": {"cell": {"a": 3.833}, "sites": [["Rh", "4a", 0, 0, 0]], "relaxed_in": "optB88-vdW", "starting_structure": "a measured one from the Crystallography Open Database"}, "notes_on_the_results": {"notes": ["Sound, from the elastic constants by VASP's optB88-vdW: in a polycrystal 6.13 km/s lengthwise and 3.49 in shear, from a bulk modulus of 259 GPa, a shear modulus of 148 GPa and a density of 12.14 g/cm³. Its acoustic impedance is 74.4 MRayl.", "The three waves' speeds in km/s are 5.80, 3.83 and 3.83 along a. Over all directions they range from 3.04 to 6.40.", "Debye temperature: 476 K, from a mean speed of 3.86 km/s, which is over the single crystal's directions and weights the slowest waves most.", "Cahill's model gives 1.07 W/(m K) at 300 K for the conductivity that its lattice would have as a glass, which is roughly the least that it could have.", "In optB88-vdW it is a metal, whose electrons carry and scatter heat, so Slack's estimate is left out."]}, "run_times": {"this_calculation": ["The learned potential PET-OMat, finite-difference Hessian to precondition DFT's relaxation, 2 runs (1 atom): 1 s each on 4 vCPUs (Intel Xeon).", "VASP, optB88-vdW relaxation in a fixed cell for the elastic constants, 2 runs (1 atom, 30×30×30 k-mesh, 1 step): 92 to 96 s each on 16 vCPUs (Intel Xeon).", "Together these used 50 vCPU-minutes."]}}